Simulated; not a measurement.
{"formula": "La2AgScTe5", "space_group": "Cmc2_1", "property": "refractive index and optical absorption", "method": {"name": "r²SCAN+rVV10 by independent particles, moved to HSE06's gap, without excitons, local fields, phonons or spin–orbit coupling", "program": "dft", "known_error": "In our tests on 54 crystals with direct gaps over 1.2 eV, it missed the refractive index measured below the gap by 3% on average, while Abbe numbers were about a quarter too high, and absorption near the edge was often only half the measured."}, "notes": ["The onsets share the error of HSE06's gap. In our tests on 80 compounds of Cu or Ag, HSE06 missed the measured gap by 0.35 eV on average, and was usually too narrow.", "The remaining notes are on the crystal's structure and ground state.", "r²SCAN+rVV10 puts Cu's and Ag's filled d levels too high, so such a compound's gap is typically 0.6 to 1.1 eV too narrow, and can close."], "caution": "Some of these results are doubtful; see the notes after them.", "structure": {"cell": {"a": 4.386, "b": 18.828, "c": 13.091}, "sites": [["Ag", "4a", 0, 0.0702, 0], ["La", "4a", 0, 0.3745, 0.1474], ["La", "4a", 0, 0.3877, 0.7659], ["Sc", "4a", 0, 0.3088, 0.4433], ["Te", "4a", 0, 0.0019, 0.6797], ["Te", "4a", 0, 0.1486, 0.4533], ["Te", "4a", 0, 0.1983, 0.1043], ["Te", "4a", 0, 0.2126, 0.7938], ["Te", "4a", 0, 0.4541, 0.3859]], "relaxed_in": "r²SCAN+rVV10", "starting_structure": "a calculated one from the Alexandria database"}, "values": {"refractive_index_at_long_wavelengths": 3.4, "electronic_permittivity": 11.6, "refractive_index_at_589_nm": 4.06, "refractive_index_at_589_nm_by_polarisation": {"along a": 3.78, "along b": 4.26, "along c": 4.14}, "birefringence_at_long_wavelengths": 0.044, "birefringence_at_589_nm": 0.473, "abbe_number": null, "onset_of_direct_absorption_at_1_per_μm_eV": 1.13, "onset_above_band_gap_eV": 0.47, "onset_of_direct_absorption_at_10_per_μm_eV": 1.62, "direct_absorption_at_589_nm_per_μm": 15, "efficiency_of_an_ideal_solar_cell_0.5_μm_thick_by_direct_absorption_percent": 16.3}, "ground_state": {"method": "r²SCAN+rVV10", "program": "dft", "energy_above_hull_meV_per_atom": 29, "magnetic_order": "none"}, "notes_on_the_results": {"notes": ["Every transition is moved up by 0.34 eV, which makes the least direct gap 0.67 eV, as in HSE06. That is also its band gap.", "The transition across r²SCAN+rVV10's least direct gap, at Γ, is forbidden or nearly so: its Kane energy 2|p|²/m is under 0.01 eV. The first transition at that point whose mean Kane energy is 1 eV or more lies 1.75 eV higher.", "Direct absorption that is under 1 per μm, but can still matter in a thick piece, begins at the least direct gap of 0.67 eV.", "Some polarisation reaches 1 per μm at 1.02 eV, and at 1.17 eV all of them do, a spread of 0.15 eV. By axis, it is first reached at 1.02 eV along a, 1.17 eV along b and 1.16 eV along c. In between, the strongest absorption falls back to 1.1 per μm, at 1.10 eV.", "Up to 8 eV, the mean ε₂, smoothed by 0.1 eV, has peaks of 11 at 2.6 eV and 12 at 4.1 eV.", "Light of 589 nm lies above the direct gap, so the index there is the real part of a complex one, which we haven't tested and which can change fast with the wavelength. The mean index doesn't rise from 656 nm to 486, where it is 3.82 and 3.72, so it has no Abbe number.", "Sunlight (AM1.5G) offers 61.1 mA/cm² above the band gap of 0.67 eV, of which a film 500 nm thick on a mirror, with no reflection at its front, absorbs 45.9. With only the radiative loss of a perfect absorber with that gap, a film's efficiency would be 16.3%. That is as uncertain as the absorption near the edge.", "The shift exceeds the gap that it corrects, so the strength of the absorption near the edge is uncertain. If p, d or f levels of Te form a band edge, spin–orbit coupling mixes them, which can brighten a weak or forbidden transition, though not one that parity forbids, and can shrink the spread between polarisations. r²SCAN+rVV10 misplaces the f levels of La, so the transitions from or to them are unreliable.", "Spin–orbit coupling, which is left out, narrows the least direct gap by 0.12 eV, and may move the onsets by as much.", "The remaining notes are on the crystal's structure and ground state.", "The ground state's band edges weren't searched for again with spin–orbit coupling, so its gap with that may be too wide."]}, "run_times": {"this_property": ["HSE06 single point with band energies (18 atoms, 24 k-points, bands at 2 k-points): 40 s on 32 vCPUs (AMD EPYC).", "HSE06 single point (18 atoms, 24 k-points): 38 s on 32 vCPUs (AMD EPYC).", "r²SCAN+rVV10 single point with independent-particle optics (18 atoms, 81 k-points, 285 bands, k·p interpolation between the k-points): 1.8 min on 16 vCPUs (AMD EPYC).", "r²SCAN+rVV10 single point with independent-particle optics (18 atoms, 81 k-points, 1 k-point for the optics, 82 empty bands): 63 s on 16 vCPUs (AMD EPYC).", "Together these used 87 vCPU-minutes."]}}